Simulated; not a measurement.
{"material": "amorphous Zr₀.₇Ti₀.₃O₂ on GaP", "family": "amorphous insulators on silicon, germanium and other cubic channels", "design": {"channel": "GaP", "host": "Zr", "guest": "Ti", "share": 0.3, "nitrogen": 0}, "what": "one periodic stack of amorphous Zr₀.₇Ti₀.₃O₂ and GaP(001), with two interfaces", "formula": "Ga48Ti12Zr28O92P40", "method": "A stack is periodic, with two abrupt interfaces on GaP(001), and has no native oxide, interlayer, hydrogen or fixed charge. Both of the channel's faces end in Ga. The insulator has just enough extra anions to take the electrons of the faces' cut bonds. The insulator was melted and quenched between the faces by the learned potential PET-MAD, with every mass set to 25 u, under restraints that keep the channel whole, its back bonds free of anions, the anions apart and the film unpolarised. Then r²SCAN relaxed it for up to about eight steps at one k-point, with the channel's inner planes held, and lined up the two sides by the potentials at their atoms. The insulator's edges are medians over 6 cells of the glass alone, which PET-MAD quenched and r²SCAN relaxed. They are from PBE0 with 1/ε∞ of exact exchange, in one snapshot of PET-MAD's zero-point and 300 K vibrations. The channel's edges are HSE06's at r²SCAN's lattice, with the valence edge raised as spin–orbit coupling raises r²SCAN's. The code is our DFT code, but for the channel's lattice and spin–orbit shift and the glass's ε∞, which are VASP's.", "check_against_measurements": {"summary": "This method failed its check, against internal photoemission from one group on 12 channels and photoemission from seven groups on silicon. Between channels, a change in the insulator's conduction edge over the channel's valence edge was 0.68 eV off (root mean square), where 0.5 was allowed and predicting no change gives 0.70. A change of insulator was 0.69 eV off for electrons, against 0.64, and 0.87 for holes, against 0.92. Without silica, both were about twice as far off as predicting no change. Against internal photoemission, the conduction edges of insulators other than silica lay 0.5 eV too low on silicon, on average, and 0.5 eV too high on germanium. Barriers for holes were 0.7 eV too high on average, and Al₂O₃'s and HfO₂'s on silicon 0.9 to 2.3 eV too high. Nine of the alloy channels weren't compared, SiGe among them. The channel's gap, which the barrier for electrons subtracts, is unchecked, as are the density, the permittivity and the bonds.", "properties": {}}, "caveats": ["The potential feels no long-range field, and it sets where the ions near the interface end up, and so the interface's dipole. Melting eight pairs again in r²SCAN moved their mean barriers by up to 0.7 eV, and the standard errors leave that out.", "A stack has a gap if r²SCAN gives it over 0.3 eV at its one k-point. The others are averaged in, and the mean is unsound if they are the majority.", "By our own rule, a cell is partly crystallised if its cations' strongest Bragg peak is over half a perfect crystal's. Glassy ones have 0.15 to 0.4 of it, and some lie between.", "The hybrid's gaps of these glasses can miss those of real films by about 2 eV either way. Silica's is 9.9 eV against a measured 8.9 (Afanas'ev and Stesmans, 2000)."], "this_stack": {"electron_barrier_ev": 1.061, "hole_barrier_ev": 1.678, "r2scan_gap_at_one_k_point_ev": 2.334}, "mean_of_all_stacks": {"electron_barrier_ev": 0.54, "hole_barrier_ev": 2.2, "percent_with_a_gap": 100.0}, "partly_crystallised": false, "strongest_bragg_peak_of_the_cations": 0.438, "mean_atom_of_the_channel_faces": {"bonds_to_insulator_anions": 2.0, "bonds_to_insulator_cations": 0.125, "bonds_along_the_face": 0.0, "share_with_under_four_bonds": 0.0}, "largest_force_left_ev_angstrom": 0.228, "quench_ps": 13.8, "structure_from_learned_potential": {"lattice_angstrom": [[10.9, 0.0, 0.0], [0.0, 10.9, 0.0], [0.0, 0.0, 31.048]], "sites_fractional": [["Ga", 0.972, 0.9908, 0.4339], ["Ga", 0.2664, 0.2758, 0.4373], ["Ga", 0.9703, 0.4772, 0.4414], ["Ga", 0.2625, 0.75, 0.4363], ["Ga", 0.4708, 0.9734, 0.44], ["Ga", 0.7572, 0.2648, 0.4392], ["Ga", 0.4832, 0.502, 0.4343], ["Ga", 0.7751, 0.7675, 0.4394], ["P", 0.1179, 0.3768, 0.3952], ["P", 0.371, 0.1235, 0.3985], ["P", 0.1174, 0.8683, 0.3966], ["P", 0.3745, 0.6299, 0.3888], ["P", 0.6191, 0.3741, 0.396], ["P", 0.8709, 0.1342, 0.3923], ["P", 0.6216, 0.8714, 0.3973], ["P", 0.8786, 0.6253, 0.3957], ["Ga", 0.0007, 0.2503, 0.3497], ["Ga", 0.2435, 0.9977, 0.3527], ["Ga", 0.0014, 0.7464, 0.3502], ["Ga", 0.2458, 0.5001, 0.3504], ["Ga", 0.4997, 0.2472, 0.3517], ["Ga", 0.7459, 0.0003, 0.3519], ["Ga", 0.5035, 0.7524, 0.3494], ["Ga", 0.7471, 0.4999, 0.3523], ["P", 0.125, 0.125, 0.3072], ["P", 0.375, 0.375, 0.3072], ["P", 0.125, 0.625, 0.3072], ["P", 0.375, 0.875, 0.3072], ["P", 0.625, 0.125, 0.3072], ["P", 0.875, 0.375, 0.3072], ["P", 0.625, 0.625, 0.3072], ["P", 0.875, 0.875, 0.3072], ["Ga", 0.0, 0.0, 0.2633], ["Ga", 0.25, 0.25, 0.2633], ["Ga", 0.0, 0.5, 0.2633], ["Ga", 0.25, 0.75, 0.2633], ["Ga", 0.5, 0.0, 0.2633], ["Ga", 0.75, 0.25, 0.2633], ["Ga", 0.5, 0.5, 0.2633], ["Ga", 0.75, 0.75, 0.2633], ["P", 0.125, 0.375, 0.2194], ["P", 0.375, 0.125, 0.2194], ["P", 0.125, 0.875, 0.2194], ["P", 0.375, 0.625, 0.2194], ["P", 0.625, 0.375, 0.2194], ["P", 0.875, 0.125, 0.2194], ["P", 0.625, 0.875, 0.2194], ["P", 0.875, 0.625, 0.2194], ["Ga", 0.0, 0.25, 0.1755], ["Ga", 0.25, 0.0, 0.1755], ["Ga", 0.0, 0.75, 0.1755], ["Ga", 0.25, 0.5, 0.1755], ["Ga", 0.5, 0.25, 0.1755], ["Ga", 0.75, 0.0, 0.1755], ["Ga", 0.5, 0.75, 0.1755], ["Ga", 0.75, 0.5, 0.1755], ["P", 0.125, 0.125, 0.1317], ["P", 0.375, 0.375, 0.1317], ["P", 0.125, 0.625, 0.1317], ["P", 0.375, 0.875, 0.1317], ["P", 0.625, 0.125, 0.1317], ["P", 0.875, 0.375, 0.1317], ["P", 0.625, 0.625, 0.1317], ["P", 0.875, 0.875, 0.1317], ["Ga", 0.9986, 0.003, 0.0866], ["Ga", 0.2511, 0.25, 0.0873], ["Ga", 0.0053, 0.4966, 0.0868], ["Ga", 0.247, 0.7525, 0.0886], ["Ga", 0.5052, 0.998, 0.0892], ["Ga", 0.7532, 0.2495, 0.0868], ["Ga", 0.5039, 0.4978, 0.0889], ["Ga", 0.7532, 0.7508, 0.0876], ["P", 0.1314, 0.3714, 0.0398], ["P", 0.384, 0.1257, 0.0473], ["P", 0.1228, 0.8773, 0.0435], ["P", 0.3818, 0.6285, 0.0477], ["P", 0.6277, 0.3776, 0.0434], ["P", 0.8842, 0.1338, 0.0396], ["P", 0.6368, 0.8841, 0.0431], ["P", 0.8852, 0.6321, 0.0448], ["Ga", 0.9941, 0.269, 0.9905], ["Ga", 0.2705, 0.9895, 0.0069], ["Ga", 0.0161, 0.7428, 0.9967], ["Ga", 0.2475, 0.521, 0.0043], ["Ga", 0.5099, 0.2408, 0.0014], ["Ga", 0.7424, 0.0282, 0.9972], ["Ga", 0.4911, 0.7698, 0.0071], ["Ga", 0.7755, 0.4896, 0.0058], ["O", 0.6577, 0.279, 0.6917], ["Ti", 0.8694, 0.5651, 0.8112], ["O", 0.6257, 0.8423, 0.5369], ["O", 0.0204, 0.0271, 0.8865], ["O", 0.2548, 0.7468, 0.8983], ["O", 0.2205, 0.6327, 0.4756], ["O", 0.8498, 0.382, 0.4676], ["Zr", 0.3377, 0.6821, 0.8294], ["O", 0.263, 0.495, 0.549], ["O", 0.7703, 0.6988, 0.7852], ["O", 0.7836, 0.7324, 0.5896], ["O", 0.3751, 0.8747, 0.9815], ["O", 0.1445, 0.6422, 0.9792], ["O", 0.8926, 0.3979, 0.9765], ["O", 0.7886, 0.0027, 0.941], ["O", 0.0258, 0.2857, 0.6151], ["Zr", 0.1835, 0.1141, 0.9015], ["Zr", 0.1216, 0.1376, 0.5234], ["O", 0.5553, 0.2578, 0.8847], ["Ti", 0.7636, 0.0162, 0.6821], ["O", 0.7865, 0.0287, 0.5663], ["Zr", 0.5258, 0.199, 0.7398], ["Zr", 0.7144, 0.0045, 0.5075], ["O", 0.6922, 0.072, 0.7315], ["O", 0.2699, 0.79, 0.5684], ["O", 0.8065, 0.5693, 0.8725], ["O", 0.5598, 0.4616, 0.638], ["Ti", 0.8779, 0.4749, 0.9159], ["O", 0.5013, 0.6122, 0.7987], ["Ti", 0.2136, 0.4792, 0.4952], ["O", 0.563, 0.7428, 0.6403], ["O", 0.1758, 0.3139, 0.7766], ["O", 0.0682, 0.0725, 0.5874], ["O", 0.4538, 0.0909, 0.6938], ["Zr", 0.0572, 0.1798, 0.7648], ["Ti", 0.3278, 0.6317, 0.5756], ["O", 0.5342, 0.9821, 0.9031], ["O", 0.4195, 0.1179, 0.7824], ["Zr", 0.4484, 0.0933, 0.6331], ["O", 0.2532, 0.0077, 0.6345], ["O", 0.1616, 0.4045, 0.6718], ["O", 0.3664, 0.8553, 0.4662], ["Zr", 0.7738, 0.392, 0.7359], ["O", 0.319, 0.2456, 0.6317], ["O", 0.8764, 0.101, 0.6482], ["O", 0.771, 0.4337, 0.8059], ["Zr", 0.9949, 0.4478, 0.6466], ["O", 0.5536, 0.4947, 0.8858], ["O", 0.8286, 0.3238, 0.8959], ["Zr", 0.4002, 0.3816, 0.9023], ["O", 0.7147, 0.1656, 0.4829], ["O", 0.4472, 0.8401, 0.7993], ["O", 0.5599, 0.5857, 0.4756], ["O", 0.0315, 0.2455, 0.8418], ["Zr", 0.4057, 0.8577, 0.9152], ["O", 0.3508, 0.4153, 0.4578], ["Ti", 0.1778, 0.9296, 0.5901], ["O", 0.523, 0.0097, 0.4953], ["O", 0.0452, 0.8191, 0.5978], ["Zr", 0.4237, 0.8745, 0.5332], ["O", 0.2193, 0.8098, 0.8094], ["Zr", 0.6475, 0.1137, 0.9079], ["Zr", 0.3414, 0.4141, 0.6634], ["Ti", 0.6699, 0.3282, 0.6362], ["O", 0.2752, 0.5267, 0.8708], ["O", 0.9588, 0.8042, 0.8448], ["O", 0.6781, 0.9374, 0.8044], ["Zr", 0.6192, 0.7771, 0.8169], ["O", 0.8403, 0.3989, 0.6711], ["O", 0.0403, 0.5177, 0.9109], ["Zr", 0.0483, 0.874, 0.7958], ["O", 0.3067, 0.9925, 0.8733], ["O", 0.9, 0.5313, 0.7465], ["O", 0.4239, 0.5632, 0.7044], ["O", 0.8341, 0.9219, 0.4623], ["Zr", 0.8878, 0.8844, 0.8971], ["O", 0.7493, 0.5599, 0.9522], ["Zr", 0.4134, 0.4751, 0.7642], ["O", 0.2586, 0.0078, 0.5425], ["Zr", 0.6406, 0.6447, 0.9077], ["O", 0.7311, 0.4835, 0.5448], ["O", 0.9965, 0.783, 0.7451], ["O", 0.6378, 0.2084, 0.8022], ["O", 0.9411, 0.027, 0.7831], ["O", 0.2012, 0.2779, 0.4932], ["O", 0.4698, 0.6832, 0.5509], ["Ti", 0.9375, 0.695, 0.6052], ["O", 0.9528, 0.7933, 0.9458], ["Ti", 0.9333, 0.1925, 0.8834], ["O", 0.0316, 0.2179, 0.935], ["O", 0.4236, 0.3027, 0.958], ["Ti", 0.8904, 0.1525, 0.5919], ["O", 0.3037, 0.5036, 0.9481], ["O", 0.4779, 0.9482, 0.5896], ["O", 0.6923, 0.5913, 0.7042], ["Zr", 0.8881, 0.4023, 0.5374], ["O", 0.166, 0.0345, 0.7877], ["O", 0.5346, 0.7296, 0.9521], ["Zr", 0.1671, 0.4059, 0.8299], ["O", 0.7199, 0.7927, 0.8778], ["O", 0.3911, 0.3296, 0.7184], ["O", 0.4885, 0.737, 0.8717], ["Ti", 0.5591, 0.6024, 0.6715], ["Zr", 0.3337, 0.9825, 0.8079], ["O", 0.4219, 0.377, 0.8233], ["O", 0.0967, 0.1509, 0.7034], ["Zr", 0.7696, 0.086, 0.7922], ["Zr", 0.853, 0.7003, 0.7204], ["O", 0.0214, 0.5156, 0.8242], ["O", 0.0389, 0.4793, 0.4974], ["O", 0.6384, 0.0106, 0.6442], ["O", 0.6288, 0.1444, 0.9747], ["O", 0.7955, 0.0961, 0.8633], ["Zr", 0.1481, 0.1759, 0.6451], ["O", 0.0671, 0.0413, 0.4775], ["O", 0.9689, 0.5303, 0.5855], ["O", 0.3324, 0.5766, 0.6282], ["O", 0.7978, 0.2947, 0.5913], ["O", 0.2611, 0.55, 0.7902], ["Zr", 0.6539, 0.6373, 0.5251], ["Zr", 0.6504, 0.8626, 0.605], ["O", 0.9564, 0.2242, 0.5355], ["O", 0.7963, 0.8545, 0.6834], ["O", 0.2513, 0.2806, 0.8807], ["O", 0.8768, 0.2483, 0.757], ["O", 0.5629, 0.2261, 0.6124], ["O", 0.2303, 0.0609, 0.9568], ["Zr", 0.6038, 0.3702, 0.8314], ["Ti", 0.1878, 0.6012, 0.9189], ["O", 0.9488, 0.6396, 0.6608], ["O", 0.7909, 0.6921, 0.4904], ["O", 0.5886, 0.3918, 0.7599]]}, "structure_after_r2scan": {"lattice_angstrom": [[10.9, 0.0, 0.0], [0.0, 10.9, 0.0], [0.0, 0.0, 31.048]], "sites_fractional": [["Ga", 0.9651, 0.9895, 0.4341], ["Ga", 0.2678, 0.2788, 0.4406], ["Ga", 0.9733, 0.4793, 0.4391], ["Ga", 0.26, 0.7521, 0.4354], ["Ga", 0.4684, 0.9748, 0.4389], ["Ga", 0.7573, 0.2639, 0.4388], ["Ga", 0.483, 0.5061, 0.4348], ["Ga", 0.769, 0.7602, 0.4401], ["P", 0.1211, 0.3757, 0.3955], ["P", 0.3684, 0.1266, 0.3988], ["P", 0.1141, 0.8705, 0.3971], ["P", 0.3718, 0.6301, 0.3885], ["P", 0.6164, 0.3737, 0.3966], ["P", 0.8685, 0.1335, 0.3916], ["P", 0.6199, 0.8704, 0.3973], ["P", 0.8757, 0.6251, 0.3949], ["Ga", 0.001, 0.2501, 0.3499], ["Ga", 0.2428, 0.9985, 0.3529], ["Ga", 0.0001, 0.7467, 0.3502], ["Ga", 0.2456, 0.4991, 0.3501], ["Ga", 0.4988, 0.2471, 0.3518], ["Ga", 0.7444, 0.9987, 0.3517], ["Ga", 0.5026, 0.7517, 0.3494], ["Ga", 0.7451, 0.4978, 0.3522], ["P", 0.125, 0.125, 0.3072], ["P", 0.375, 0.375, 0.3072], ["P", 0.125, 0.625, 0.3072], ["P", 0.375, 0.875, 0.3072], ["P", 0.625, 0.125, 0.3072], ["P", 0.875, 0.375, 0.3072], ["P", 0.625, 0.625, 0.3072], ["P", 0.875, 0.875, 0.3072], ["Ga", 0.0, 0.0, 0.2633], ["Ga", 0.25, 0.25, 0.2633], ["Ga", 0.0, 0.5, 0.2633], ["Ga", 0.25, 0.75, 0.2633], ["Ga", 0.5, 0.0, 0.2633], ["Ga", 0.75, 0.25, 0.2633], ["Ga", 0.5, 0.5, 0.2633], ["Ga", 0.75, 0.75, 0.2633], ["P", 0.125, 0.375, 0.2194], ["P", 0.375, 0.125, 0.2194], ["P", 0.125, 0.875, 0.2194], ["P", 0.375, 0.625, 0.2194], ["P", 0.625, 0.375, 0.2194], ["P", 0.875, 0.125, 0.2194], ["P", 0.625, 0.875, 0.2194], ["P", 0.875, 0.625, 0.2194], ["Ga", 0.0, 0.25, 0.1755], ["Ga", 0.25, 0.0, 0.1755], ["Ga", 0.0, 0.75, 0.1755], ["Ga", 0.25, 0.5, 0.1755], ["Ga", 0.5, 0.25, 0.1755], ["Ga", 0.75, 0.0, 0.1755], ["Ga", 0.5, 0.75, 0.1755], ["Ga", 0.75, 0.5, 0.1755], ["P", 0.125, 0.125, 0.1317], ["P", 0.375, 0.375, 0.1317], ["P", 0.125, 0.625, 0.1317], ["P", 0.375, 0.875, 0.1317], ["P", 0.625, 0.125, 0.1317], ["P", 0.875, 0.375, 0.1317], ["P", 0.625, 0.625, 0.1317], ["P", 0.875, 0.875, 0.1317], ["Ga", 0.0005, 0.9996, 0.0867], ["Ga", 0.2521, 0.2475, 0.0875], ["Ga", 0.0059, 0.4947, 0.0874], ["Ga", 0.2481, 0.7501, 0.0886], ["Ga", 0.5059, 0.997, 0.089], ["Ga", 0.7533, 0.2466, 0.0872], ["Ga", 0.502, 0.4992, 0.089], ["Ga", 0.7509, 0.7514, 0.0877], ["P", 0.1297, 0.3666, 0.0407], ["P", 0.3809, 0.1198, 0.0471], ["P", 0.1229, 0.8712, 0.0437], ["P", 0.3798, 0.6278, 0.0463], ["P", 0.6221, 0.3719, 0.0451], ["P", 0.8822, 0.1267, 0.0404], ["P", 0.6317, 0.8802, 0.042], ["P", 0.8823, 0.6284, 0.0464], ["Ga", 0.9939, 0.2577, 0.9923], ["Ga", 0.266, 0.9857, 0.0049], ["Ga", 0.0137, 0.7344, 0.9984], ["Ga", 0.2451, 0.5147, 0.0047], ["Ga", 0.5065, 0.2355, 0.0021], ["Ga", 0.7397, 0.023, 0.9972], ["Ga", 0.4814, 0.7731, 0.0041], ["Ga", 0.772, 0.4821, 0.01], ["O", 0.6402, 0.251, 0.6998], ["Ti", 0.8479, 0.5367, 0.8172], ["O", 0.6147, 0.8416, 0.5357], ["O", 0.9987, 0.0209, 0.8909], ["O", 0.2443, 0.7289, 0.8967], ["O", 0.2188, 0.6365, 0.4753], ["O", 0.8566, 0.3796, 0.4649], ["Zr", 0.3162, 0.6686, 0.8319], ["O", 0.2482, 0.5063, 0.5512], ["O", 0.7499, 0.6699, 0.7944], ["O", 0.7558, 0.7093, 0.5835], ["O", 0.3651, 0.8743, 0.9756], ["O", 0.1385, 0.6317, 0.979], ["O", 0.8912, 0.3898, 0.9819], ["O", 0.7824, 0.9982, 0.9402], ["O", 0.0136, 0.2745, 0.6206], ["Zr", 0.1601, 0.1135, 0.908], ["Zr", 0.1167, 0.1347, 0.5251], ["O", 0.5254, 0.2221, 0.8755], ["Ti", 0.7709, 0.9958, 0.6719], ["O", 0.7805, 0.0245, 0.5642], ["Zr", 0.4836, 0.1855, 0.7379], ["Zr", 0.7071, 0.0015, 0.5052], ["O", 0.7289, 0.0066, 0.7265], ["O", 0.2759, 0.7808, 0.5749], ["O", 0.8012, 0.5455, 0.8772], ["O", 0.6267, 0.4828, 0.6453], ["Ti", 0.8693, 0.4448, 0.9214], ["O", 0.4684, 0.6416, 0.7917], ["Ti", 0.211, 0.486, 0.4961], ["O", 0.5262, 0.7445, 0.6293], ["O", 0.1566, 0.2988, 0.778], ["O", 0.0512, 0.0548, 0.5832], ["O", 0.4376, 0.0652, 0.6933], ["Zr", 0.0425, 0.1596, 0.7713], ["Ti", 0.3435, 0.6242, 0.5763], ["O", 0.535, 0.9652, 0.9062], ["O", 0.4003, 0.095, 0.7842], ["Zr", 0.4241, 0.0946, 0.6331], ["O", 0.2253, 0.9795, 0.634], ["O", 0.1542, 0.4429, 0.6663], ["O", 0.363, 0.8579, 0.4652], ["Zr", 0.7561, 0.3483, 0.7427], ["O", 0.2697, 0.2185, 0.6368], ["O", 0.8992, 0.0822, 0.6461], ["O", 0.7666, 0.392, 0.8134], ["Zr", 0.9763, 0.4377, 0.6483], ["O", 0.5575, 0.4564, 0.8855], ["O", 0.7985, 0.2993, 0.903], ["Zr", 0.3884, 0.3669, 0.9009], ["O", 0.7175, 0.1644, 0.4829], ["O", 0.4239, 0.8449, 0.8365], ["O", 0.579, 0.6007, 0.4675], ["O", 0.0093, 0.2393, 0.8437], ["Zr", 0.4104, 0.835, 0.9093], ["O", 0.352, 0.4198, 0.461], ["Ti", 0.1586, 0.9077, 0.5877], ["O", 0.5171, 0.0123, 0.4943], ["O", 0.0255, 0.7981, 0.5978], ["Zr", 0.4142, 0.8753, 0.532], ["O", 0.2143, 0.8039, 0.8042], ["Zr", 0.6338, 0.1084, 0.9094], ["Zr", 0.3255, 0.3929, 0.66], ["Ti", 0.6616, 0.3225, 0.6455], ["O", 0.2619, 0.5104, 0.8711], ["O", 0.9582, 0.7898, 0.8493], ["O", 0.6387, 0.9194, 0.8016], ["Zr", 0.6021, 0.7593, 0.8221], ["O", 0.8286, 0.3703, 0.679], ["O", 0.0312, 0.4952, 0.9117], ["Zr", 0.0323, 0.8556, 0.7976], ["O", 0.2855, 0.9911, 0.8847], ["O", 0.8607, 0.5086, 0.7493], ["O", 0.4091, 0.5495, 0.6993], ["O", 0.8266, 0.9192, 0.461], ["Zr", 0.8742, 0.8687, 0.9001], ["O", 0.7411, 0.537, 0.955], ["Zr", 0.406, 0.4834, 0.7617], ["O", 0.2435, 0.9917, 0.5404], ["Zr", 0.6349, 0.6157, 0.9091], ["O", 0.7234, 0.4706, 0.5385], ["O", 0.9519, 0.7816, 0.7465], ["O", 0.6288, 0.1999, 0.7851], ["O", 0.9238, 0.0064, 0.7933], ["O", 0.1974, 0.2794, 0.4958], ["O", 0.4589, 0.6755, 0.5398], ["Ti", 0.8997, 0.697, 0.6125], ["O", 0.9407, 0.782, 0.9485], ["Ti", 0.9096, 0.1764, 0.8833], ["O", 0.0097, 0.224, 0.9338], ["O", 0.4283, 0.2878, 0.9548], ["Ti", 0.8758, 0.1506, 0.5895], ["O", 0.2953, 0.4879, 0.948], ["O", 0.4698, 0.9663, 0.586], ["O", 0.6453, 0.6711, 0.7056], ["Zr", 0.8892, 0.4145, 0.5336], ["O", 0.1428, 0.0234, 0.7998], ["O", 0.532, 0.7186, 0.9516], ["Zr", 0.1516, 0.3944, 0.8302], ["O", 0.7087, 0.7723, 0.8799], ["O", 0.3709, 0.3234, 0.7197], ["O", 0.483, 0.6775, 0.8749], ["Ti", 0.5381, 0.6131, 0.6669], ["Zr", 0.3107, 0.9791, 0.8193], ["O", 0.4091, 0.3753, 0.8199], ["O", 0.0852, 0.1216, 0.7102], ["Zr", 0.75, 0.0559, 0.7889], ["Zr", 0.8231, 0.6715, 0.7252], ["O", 0.0082, 0.5073, 0.8228], ["O", 0.0356, 0.4887, 0.4964], ["O", 0.6344, 0.0236, 0.6403], ["O", 0.6262, 0.1394, 0.9762], ["O", 0.7683, 0.0891, 0.8605], ["Zr", 0.1033, 0.1293, 0.6485], ["O", 0.0511, 0.053, 0.4781], ["O", 0.941, 0.5266, 0.5899], ["O", 0.3932, 0.5295, 0.6201], ["O", 0.7639, 0.2701, 0.5997], ["O", 0.2467, 0.5379, 0.7905], ["Zr", 0.6563, 0.6367, 0.5237], ["Zr", 0.6412, 0.8619, 0.603], ["O", 0.949, 0.2353, 0.5403], ["O", 0.7907, 0.8389, 0.651], ["O", 0.2372, 0.2681, 0.8803], ["O", 0.866, 0.2137, 0.7604], ["O", 0.5017, 0.2655, 0.6306], ["O", 0.1898, 0.0872, 0.9678], ["Zr", 0.587, 0.3432, 0.8297], ["Ti", 0.1753, 0.5849, 0.9195], ["O", 0.9129, 0.6216, 0.6664], ["O", 0.7993, 0.6915, 0.492], ["O", 0.581, 0.4158, 0.763]]}, "definitions": "The barrier for holes is the channel's valence edge less the insulator's, and that for electrons is the insulator's conduction edge less the channel's. By our own rule, the glass's valence edge passes over one filled level for every 20 anions, which in oxides usually puts it 0.2 to 0.7 eV under the highest, and with nitrogen can put it further. Its conduction edge passes over up to as many empty levels that are spread over fewer than ten atoms.", "run_times": ["r²SCAN and HSE06 on the channel's crystal in our DFT code (8 atoms): 15 s on 16 vCPUs (AMD EPYC).", "melt, quench and vibrations of the glass with PET-MAD, 6 runs (99 atoms): 1,515 to 1,631 s each on 4 vCPUs (AMD EPYC).", "r²SCAN relaxation of the glass in our DFT code, 6 runs (99 atoms): 95 to 451 s each on 16 vCPUs (AMD EPYC, Intel Xeon).", "levels of the glass in our DFT code, once with HSE06 and twice with dielectric-dependent PBE0, 6 runs (99 atoms): 178 to 382 s each on 16 vCPUs (AMD EPYC, Intel Xeon).", "melt and quench of the insulator on the channel with PET-MAD, 10 runs (220 atoms): 742 to 2,290 s each on 16 vCPUs (AMD EPYC, Intel Xeon).", "r²SCAN relaxation of the stack in our DFT code, 10 runs (220 atoms): 167 to 318 s each on 16 vCPUs (AMD EPYC, Intel Xeon)."]}